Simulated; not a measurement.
{"material": "amorphous Ga₀.₇Zr₀.₃O₁.₆₅ on Si", "family": "amorphous insulators on silicon, germanium and other cubic channels", "design": {"channel": "Si", "host": "Ga", "guest": "Zr", "share": 0.3, "nitrogen": 0}, "what": "one cell of amorphous Ga₀.₇Zr₀.₃O₁.₆₅", "formula": "Ga30Zr13O71", "method": "Quenched from the melt with the learned potential PET-MAD, which also gave the vibrations, and relaxed with its cell in r²SCAN (our DFT code). The gap with vibrations is from one snapshot, so its difference from the gap at rest is noisy. A gap is at Γ. It passes over one filled level for every 20 anions, and up to as many empty ones that are spread over fewer than ten atoms. The optical permittivity is from r²SCAN in VASP.", "check_against_measurements": {"summary": "This method failed its check, against internal photoemission from one group on 12 channels and photoemission from seven groups on silicon. Between channels, a change in the insulator's conduction edge over the channel's valence edge was 0.68 eV off (root mean square), where 0.5 was allowed and predicting no change gives 0.70. A change of insulator was 0.69 eV off for electrons, against 0.64, and 0.87 for holes, against 0.92. Without silica, both were about twice as far off as predicting no change. Against internal photoemission, the conduction edges of insulators other than silica lay 0.5 eV too low on silicon, on average, and 0.5 eV too high on germanium. Barriers for holes were 0.7 eV too high on average, and Al₂O₃'s and HfO₂'s on silicon 0.9 to 2.3 eV too high. Nine of the alloy channels weren't compared, SiGe among them. The channel's gap, which the barrier for electrons subtracts, is unchecked, as are the density, the permittivity and the bonds.", "properties": {}}, "caveats": ["By our own rule, a cell is partly crystallised if its cations' strongest Bragg peak is over half a perfect crystal's. Glassy ones have 0.15 to 0.4 of it, and some lie between.", "The hybrid's gaps of these glasses can miss those of real films by about 2 eV either way. Silica's is 9.9 eV against a measured 8.9 (Afanas'ev and Stesmans, 2000)."], "quench_ps": 14.1, "partly_crystallised": false, "density_g_cm3": 5.193, "optical_permittivity_zz": 3.868, "gap_ev": {"r2scan": 3.361, "hse06": 4.468, "dielectric_dependent_pbe0": 5.295, "dielectric_dependent_pbe0_with_vibrations": 5.131}, "cations": {"Ga": {"anions_around": 4.533, "median_bond_angstrom": 1.878}, "Zr": {"anions_around": 6.846, "median_bond_angstrom": 2.136}}, "largest_force_left_ev_angstrom": 0.048, "structure_from_learned_potential": {"lattice_angstrom": [[11.308, 0.0, 0.0], [0.0, 11.308, 0.0], [0.0, 0.0, 11.308]], "sites_fractional": [["Ga", 0.9022, 0.1762, 0.8027], ["O", 0.4994, 0.1475, 0.9434], ["O", 0.2456, 0.6386, 0.9158], ["O", 0.7718, 0.9389, 0.674], ["O", 0.2422, 0.5094, 0.4028], ["O", 0.4269, 0.1055, 0.5515], ["Ga", 0.4619, 0.4096, 0.6639], ["Ga", 0.7552, 0.415, 0.7458], ["O", 0.4764, 0.3813, 0.4986], ["Zr", 0.5274, 0.9491, 0.5566], ["O", 0.0907, 0.2252, 0.2055], ["O", 0.6273, 0.9503, 0.9543], ["Zr", 0.4386, 0.2911, 0.063], ["Zr", 0.3717, 0.3993, 0.3369], ["O", 0.5072, 0.3093, 0.2257], ["O", 0.0788, 0.3464, 0.5156], ["O", 0.5058, 0.2707, 0.7399], ["Zr", 0.2654, 0.6761, 0.4771], ["O", 0.1172, 0.9091, 0.7069], ["O", 0.3557, 0.2204, 0.3596], ["Ga", 0.5728, 0.5404, 0.163], ["Ga", 0.6248, 0.4496, 0.4824], ["O", 0.472, 0.499, 0.0431], ["O", 0.7304, 0.5041, 0.1242], ["Ga", 0.9248, 0.3021, 0.5442], ["Ga", 0.8206, 0.3197, 0.3168], ["O", 0.0674, 0.6003, 0.5144], ["O", 0.248, 0.6765, 0.6591], ["O", 0.4936, 0.5256, 0.3049], ["O", 0.8352, 0.9752, 0.3502], ["O", 0.5455, 0.9911, 0.7382], ["O", 0.8511, 0.3014, 0.1603], ["O", 0.1053, 0.2226, 0.7877], ["O", 0.31, 0.3143, 0.648], ["Ga", 0.1969, 0.1112, 0.1498], ["Ga", 0.8702, 0.8313, 0.2808], ["O", 0.8347, 0.8315, 0.8782], ["O", 0.9164, 0.1678, 0.6391], ["O", 0.6218, 0.3189, 0.9873], ["Ga", 0.0694, 0.4805, 0.4055], ["Ga", 0.9469, 0.5907, 0.6188], ["O", 0.0698, 0.8423, 0.9351], ["Zr", 0.5464, 0.1802, 0.3637], ["O", 0.8786, 0.0701, 0.0987], ["O", 0.3139, 0.0772, 0.7977], ["O", 0.6331, 0.4602, 0.6504], ["Ga", 0.2081, 0.7778, 0.002], ["Ga", 0.1583, 0.3437, 0.8922], ["O", 0.2358, 0.9911, 0.2591], ["O", 0.4338, 0.6312, 0.5245], ["Ga", 0.1558, 0.6149, 0.7761], ["Ga", 0.5243, 0.6831, 0.3762], ["Ga", 0.7707, 0.0399, 0.2125], ["Zr", 0.1513, 0.0167, 0.8515], ["O", 0.8389, 0.712, 0.621], ["Ga", 0.3847, 0.1736, 0.6904], ["O", 0.9552, 0.9212, 0.5498], ["O", 0.6599, 0.705, 0.9537], ["Ga", 0.7851, 0.6082, 0.9921], ["Ga", 0.3831, 0.8944, 0.2495], ["Ga", 0.7042, 0.7198, 0.5366], ["O", 0.0668, 0.3608, 0.0199], ["Ga", 0.9742, 0.208, 0.0785], ["O", 0.2945, 0.388, 0.1747], ["O", 0.3828, 0.8525, 0.5883], ["O", 0.3774, 0.7596, 0.3437], ["O", 0.8818, 0.436, 0.6378], ["O", 0.0927, 0.0767, 0.021], ["O", 0.8763, 0.205, 0.4223], ["O", 0.1758, 0.0762, 0.5093], ["O", 0.4704, 0.8053, 0.8495], ["O", 0.3148, 0.3672, 0.9296], ["O", 0.0655, 0.5087, 0.2393], ["O", 0.2319, 0.7682, 0.1584], ["O", 0.0008, 0.8746, 0.1886], ["O", 0.7942, 0.4775, 0.8926], ["Ga", 0.1539, 0.328, 0.6573], ["O", 0.2743, 0.9169, 0.9435], ["Zr", 0.9296, 0.915, 0.0146], ["Zr", 0.6619, 0.8581, 0.8058], ["Zr", 0.4404, 0.9827, 0.9126], ["O", 0.8842, 0.2499, 0.9448], ["O", 0.6149, 0.8227, 0.4442], ["O", 0.9075, 0.6551, 0.083], ["Zr", 0.8254, 0.0475, 0.5223], ["O", 0.6649, 0.5975, 0.439], ["O", 0.0079, 0.6729, 0.752], ["O", 0.8783, 0.6888, 0.3389], ["O", 0.603, 0.7526, 0.6661], ["O", 0.771, 0.8777, 0.1474], ["O", 0.4562, 0.9022, 0.105], ["O", 0.6529, 0.081, 0.4889], ["Ga", 0.7731, 0.3596, 0.0233], ["Ga", 0.6098, 0.2232, 0.8543], ["O", 0.7455, 0.2492, 0.7677], ["O", 0.899, 0.4516, 0.3715], ["Zr", 0.9377, 0.8512, 0.7251], ["O", 0.9542, 0.0213, 0.8417], ["Ga", 0.3095, 0.0816, 0.4272], ["O", 0.3332, 0.1523, 0.0842], ["Ga", 0.3714, 0.5222, 0.9213], ["Ga", 0.1411, 0.8514, 0.2616], ["Zr", 0.427, 0.7149, 0.6983], ["Ga", 0.1362, 0.3838, 0.1628], ["O", 0.6352, 0.1116, 0.2334], ["O", 0.4248, 0.5359, 0.7666], ["O", 0.6762, 0.324, 0.3922], ["O", 0.1548, 0.8209, 0.423], ["Ga", 0.1176, 0.9341, 0.5408], ["O", 0.1324, 0.4531, 0.7678], ["O", 0.587, 0.7013, 0.2111], ["Zr", 0.6125, 0.8185, 0.082], ["Ga", 0.9063, 0.573, 0.2285], ["O", 0.4458, 0.9991, 0.3658]]}, "structure_after_r2scan": {"lattice_angstrom": [[12.047, 0.06, -0.164], [0.06, 10.712, -0.486], [-0.164, -0.486, 10.962]], "sites_fractional": [["Ga", 0.8873, 0.1761, 0.7943], ["O", 0.473, 0.1578, 0.9403], ["O", 0.233, 0.6285, 0.8995], ["O", 0.7766, 0.9437, 0.6751], ["O", 0.2408, 0.5151, 0.4118], ["O", 0.4232, 0.0844, 0.5702], ["Ga", 0.468, 0.3886, 0.6522], ["Ga", 0.7452, 0.4027, 0.7375], ["O", 0.4925, 0.3399, 0.4796], ["Zr", 0.5461, 0.9448, 0.5707], ["O", 0.0958, 0.2641, 0.216], ["O", 0.6093, 0.9716, 0.9694], ["Zr", 0.4153, 0.293, 0.059], ["Zr", 0.3783, 0.4136, 0.3502], ["O", 0.478, 0.2698, 0.2312], ["O", 0.0813, 0.3204, 0.5033], ["O", 0.5058, 0.2678, 0.7521], ["Zr", 0.2879, 0.6986, 0.4746], ["O", 0.115, 0.9008, 0.7151], ["O", 0.2946, 0.2379, 0.3609], ["Ga", 0.5608, 0.5568, 0.1347], ["Ga", 0.6256, 0.4352, 0.4732], ["O", 0.4627, 0.4887, 0.019], ["O", 0.7038, 0.5116, 0.104], ["Ga", 0.9311, 0.3016, 0.5238], ["Ga", 0.8209, 0.3166, 0.3078], ["O", 0.0644, 0.5885, 0.5503], ["O", 0.2659, 0.6814, 0.6557], ["O", 0.4932, 0.519, 0.2761], ["O", 0.8267, 0.9302, 0.3633], ["O", 0.5777, 0.0207, 0.751], ["O", 0.8693, 0.3733, 0.1641], ["O", 0.1214, 0.2039, 0.7834], ["O", 0.3176, 0.3006, 0.6399], ["Ga", 0.2234, 0.1647, 0.2142], ["Ga", 0.8783, 0.7979, 0.2412], ["O", 0.8358, 0.8477, 0.8811], ["O", 0.9162, 0.1737, 0.6266], ["O", 0.648, 0.2699, 0.9954], ["Ga", 0.0868, 0.4707, 0.4239], ["Ga", 0.9334, 0.5776, 0.629], ["O", 0.0607, 0.8445, 0.9436], ["Zr", 0.5584, 0.1576, 0.3491], ["O", 0.8851, 0.1143, 0.1318], ["O", 0.3108, 0.0595, 0.8033], ["O", 0.6269, 0.4488, 0.643], ["Ga", 0.1943, 0.7731, 0.995], ["Ga", 0.1502, 0.3553, 0.8784], ["O", 0.2345, 0.0059, 0.2831], ["O", 0.439, 0.5962, 0.4986], ["Ga", 0.1498, 0.6073, 0.7277], ["Ga", 0.5291, 0.679, 0.3697], ["Ga", 0.8077, 0.0483, 0.2503], ["Zr", 0.1502, 0.0258, 0.8628], ["O", 0.835, 0.7073, 0.611], ["Ga", 0.3827, 0.1675, 0.7178], ["O", 0.9617, 0.9254, 0.5574], ["O", 0.6631, 0.738, 0.9675], ["Ga", 0.7693, 0.6239, 0.0033], ["Ga", 0.3651, 0.8901, 0.241], ["Ga", 0.751, 0.7131, 0.4694], ["O", 0.0755, 0.3852, 0.0187], ["Ga", 0.9906, 0.2346, 0.0785], ["O", 0.296, 0.4064, 0.1793], ["O", 0.4017, 0.8353, 0.5751], ["O", 0.3866, 0.7595, 0.3379], ["O", 0.8687, 0.4244, 0.6412], ["O", 0.0713, 0.0868, 0.0239], ["O", 0.8643, 0.177, 0.3905], ["O", 0.1873, 0.0937, 0.5425], ["O", 0.4599, 0.8145, 0.8493], ["O", 0.2999, 0.3606, 0.9184], ["O", 0.062, 0.5285, 0.2649], ["O", 0.2315, 0.7795, 0.1602], ["O", 0.0034, 0.8834, 0.1987], ["O", 0.7827, 0.4862, 0.8867], ["Ga", 0.1671, 0.2716, 0.6335], ["O", 0.2616, 0.9149, 0.955], ["Zr", 0.9388, 0.9486, 0.0182], ["Zr", 0.6695, 0.8668, 0.8216], ["Zr", 0.4178, 0.9811, 0.9401], ["O", 0.8944, 0.2662, 0.9437], ["O", 0.6248, 0.8153, 0.4422], ["O", 0.8903, 0.6528, 0.1116], ["Zr", 0.8189, 0.0336, 0.5299], ["O", 0.6627, 0.5802, 0.4196], ["O", 0.006, 0.671, 0.7611], ["O", 0.8584, 0.6762, 0.3453], ["O", 0.6001, 0.7739, 0.6709], ["O", 0.7976, 0.8918, 0.1294], ["O", 0.4505, 0.9143, 0.1119], ["O", 0.6495, 0.0775, 0.4947], ["Ga", 0.77, 0.3635, 0.0109], ["Ga", 0.6073, 0.1835, 0.8483], ["O", 0.7393, 0.2319, 0.7613], ["O", 0.9104, 0.4295, 0.4032], ["Zr", 0.9385, 0.8493, 0.7281], ["O", 0.9544, 0.0279, 0.8336], ["Ga", 0.3149, 0.0965, 0.4459], ["O", 0.3044, 0.1537, 0.0768], ["Ga", 0.3556, 0.5175, 0.9016], ["Ga", 0.1382, 0.8673, 0.2678], ["Zr", 0.4449, 0.7063, 0.6959], ["Ga", 0.1475, 0.4196, 0.1657], ["O", 0.6525, 0.0543, 0.2314], ["O", 0.4277, 0.5286, 0.756], ["O", 0.6804, 0.3117, 0.3622], ["O", 0.162, 0.8298, 0.4298], ["Ga", 0.1126, 0.9483, 0.5568], ["O", 0.1343, 0.4367, 0.7385], ["O", 0.5821, 0.7206, 0.2025], ["Zr", 0.6215, 0.8753, 0.116], ["Ga", 0.9079, 0.54, 0.236], ["O", 0.4418, 0.0188, 0.3508]]}, "run_times": ["r²SCAN and HSE06 on the channel's crystal in our DFT code (8 atoms): 26 s on 16 vCPUs (Intel Xeon).", "melt, quench and vibrations of the glass with PET-MAD, 6 runs (114 atoms): 2,698 to 2,878 s each on 4 vCPUs (AMD EPYC).", "r²SCAN relaxation of the glass in our DFT code, 6 runs (114 atoms): 90 to 799 s each on 16 vCPUs (AMD EPYC, Intel Xeon).", "levels of the glass in our DFT code, once with HSE06 and twice with dielectric-dependent PBE0, 6 runs (114 atoms): 331 to 737 s each on 16 vCPUs (AMD EPYC, Intel Xeon).", "melt and quench of the insulator on the channel with PET-MAD, 10 runs (226 atoms): 751 to 1,454 s each on 16 vCPUs (AMD EPYC, Intel Xeon).", "r²SCAN relaxation of the stack in our DFT code, 10 runs (226 atoms): 210 to 406 s each on 16 vCPUs (AMD EPYC, Intel Xeon)."]}